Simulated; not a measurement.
{"material": "amorphous Ta₂O₅ on monolayer WSe₂", "family": "amorphous insulators on monolayer channels", "design": {"channel": "WSe2", "host": "Ta", "guest": null, "share": 0.2, "nitrogen": 0}, "what": "one periodic stack of amorphous Ta₂O₅ and monolayer WSe₂, with two interfaces", "formula": "Ta34W12H8O89Se24", "method": "A stack is periodic, with one perfect trigonal prismatic sheet of 12 formula units between the two faces of a film of the insulator. The film was melted and quenched alone by the learned potential PET-MAD, with every mass set to 25 u, and four hydrogens on each face, which extra anions balance (two H₂O in an oxide). Restraints kept it within 21 Å, the anions apart, and each hydrogen on an anion near its face. That potential, with D3's dispersion, laid the sheet on the film and set the stack's height. Then r²SCAN+rVV10 relaxed its atoms for up to about eight steps at Γ, and r²SCAN at one other k-point lined up the sheet and the film's middle by the potentials at their atoms. The insulator's edges are medians over 6 cells of the glass alone, which PET-MAD quenched and r²SCAN relaxed. They are from PBE0 with 1/ε∞ of exact exchange, in one snapshot of PET-MAD's zero-point and 300 K vibrations. The sheet is cut from the 2H crystal, as r²SCAN+rVV10 relaxes that. Its edges are the free sheet's in HSE06, each moved as spin–orbit coupling moves r²SCAN's. The code is our DFT code, but for the crystal, the spin–orbit shifts and the glass's ε∞, which are VASP's.", "check_against_measurements": {"summary": "This method failed its check, against 20 barriers for holes by photoemission on MoS₂ and WS₂ of one or more layers. A change of insulator was 1.31 eV off (root mean square), where 0.5 was allowed and predicting no change gives 1.28. The values were 1.0 eV off, and the worst, one each of TiO₂ and ZnO, 2.5 eV. Three changes of channel on silica were 0.95 eV off, against 0.57. Six conduction edges by internal photoemission were from 0.4 eV too low to 1.4 eV too high. These figures are from before hydrogen was tethered to the anions in the melt. The channel's gap, which the barrier for electrons subtracts, is unchecked, as are the density, the permittivity and the bonds.", "properties": {}}, "caveats": ["The barriers rest on the dipoles of the film's faces, which the potential and the assumed amount of hydrogen set, and the standard errors leave that out. The potential feels no long-range field, and nothing keeps a film unpolarised. So a stack's barriers are for the film's middle, between faces whose own can differ by 2 eV. An insulator that is grown on a sheet may meet it quite differently, and its screening of the sheet's gap isn't included.", "A stack has a gap if r²SCAN gives it over 0.3 eV at its one k-point. The others are averaged in, and the mean is unsound if they are the majority.", "By our own rule, a cell is partly crystallised if its cations' strongest Bragg peak is over half a perfect crystal's. Glassy ones have 0.15 to 0.4 of it, and some lie between.", "The hybrid's gaps of these glasses can miss those of real films by about 2 eV either way. Silica's is 9.9 eV against a measured 8.9 (Afanas'ev and Stesmans, 2000).", "The quick quench leaves defects in some films, such as molecules of water, or silicon with under four anions."], "this_stack": {"electron_barrier_ev": -0.333, "hole_barrier_ev": 4.249, "r2scan_gap_at_one_k_point_ev": 0.999}, "mean_of_all_stacks": {"electron_barrier_ev": 0.277, "hole_barrier_ev": 3.639, "percent_with_a_gap": 100.0}, "partly_crystallised": false, "strongest_bragg_peak_of_the_cations": 0.296, "closest_pair_across_without_hydrogen": {"atoms": "Se–O", "angstrom": 2.87}, "hydrogens_on_no_anion": 0, "quench_ps": 13.8, "structure_from_learned_potential": {"lattice_angstrom": [[11.424, 0.0, 0.0], [-5.712, 9.894, 0.0], [0.0, 0.0, 26.745]], "sites_fractional": [["W", 0.1571, 0.6662, 0.0537], ["Se", 0.8245, 0.3333, 0.9915], ["Se", 0.8224, 0.3325, 0.1161], ["W", 0.3235, 0.9992, 0.0539], ["Se", 0.9906, 0.6672, 0.9917], ["Se", 0.9899, 0.6659, 0.116], ["W", 0.1575, 0.167, 0.0543], ["Se", 0.8226, 0.8316, 0.9932], ["Se", 0.8235, 0.8328, 0.1164], ["W", 0.3234, 0.4998, 0.0538], ["Se", 0.9907, 0.1687, 0.9932], ["Se", 0.9905, 0.1671, 0.1163], ["W", 0.4887, 0.8317, 0.0536], ["Se", 0.1567, 0.4992, 0.9913], ["Se", 0.1577, 0.5007, 0.1164], ["W", 0.4901, 0.3326, 0.0534], ["Se", 0.1571, 0.9998, 0.9923], ["Se", 0.1575, 0.0001, 0.1165], ["W", 0.6558, 0.6651, 0.0546], ["Se", 0.3228, 0.3326, 0.9914], ["Se", 0.3246, 0.3338, 0.1161], ["W", 0.8241, 0.0001, 0.0543], ["Se", 0.4906, 0.6656, 0.9917], ["Se", 0.4897, 0.6661, 0.1162], ["W", 0.6568, 0.1664, 0.0535], ["Se", 0.323, 0.833, 0.9912], ["Se", 0.3232, 0.8325, 0.1161], ["W", 0.8238, 0.4992, 0.0537], ["Se", 0.4898, 0.1656, 0.9913], ["Se", 0.4905, 0.1666, 0.1157], ["W", 0.9909, 0.8333, 0.0543], ["Se", 0.6572, 0.5003, 0.9918], ["Se", 0.6566, 0.4979, 0.1155], ["W", 0.9906, 0.3346, 0.0545], ["Se", 0.6577, 0.999, 0.9917], ["Se", 0.6553, 0.9987, 0.1153], ["O", 0.4191, 0.6928, 0.7395], ["O", 0.2786, 0.9066, 0.5825], ["O", 0.6391, 0.6538, 0.7942], ["O", 0.1006, 0.9479, 0.4009], ["O", 0.9292, 0.7212, 0.4729], ["O", 0.8622, 0.0698, 0.4206], ["O", 0.3015, 0.5195, 0.3485], ["Ta", 0.5054, 0.1031, 0.7759], ["Ta", 0.31, 0.7807, 0.5362], ["O", 0.1901, 0.9703, 0.8462], ["O", 0.6497, 0.8006, 0.5726], ["O", 0.503, 0.5028, 0.562], ["O", 0.1911, 0.4691, 0.709], ["O", 0.1384, 0.2606, 0.4068], ["Ta", 0.9573, 0.8659, 0.6246], ["O", 0.0348, 0.3161, 0.6407], ["Ta", 0.0723, 0.2221, 0.8035], ["Ta", 0.564, 0.8026, 0.786], ["O", 0.4013, 0.2978, 0.4953], ["O", 0.1399, 0.4035, 0.8167], ["O", 0.8701, 0.967, 0.6161], ["Ta", 0.7463, 0.8092, 0.3347], ["O", 0.1835, 0.8006, 0.4235], ["O", 0.4776, 0.3915, 0.3553], ["O", 0.5466, 0.4986, 0.7053], ["O", 0.9394, 0.7416, 0.5763], ["O", 0.4791, 0.5016, 0.433], ["O", 0.6203, 0.6313, 0.3122], ["O", 0.2022, 0.0077, 0.2961], ["Ta", 0.4733, 0.6591, 0.572], ["Ta", 0.7436, 0.0051, 0.5809], ["Ta", 0.5908, 0.0983, 0.483], ["O", 0.9784, 0.9802, 0.7943], ["Ta", 0.2408, 0.4245, 0.6461], ["Ta", 0.4739, 0.3263, 0.422], ["Ta", 0.8356, 0.4031, 0.4103], ["O", 0.6524, 0.062, 0.6237], ["O", 0.6599, 0.6395, 0.2071], ["O", 0.4131, 0.5769, 0.6372], ["Ta", 0.4831, 0.5624, 0.3667], ["O", 0.6312, 0.1715, 0.7237], ["Ta", 0.2176, 0.1827, 0.5362], ["Ta", 0.1559, 0.0803, 0.3437], ["O", 0.9736, 0.0074, 0.9109], ["O", 0.8213, 0.3172, 0.665], ["O", 0.9134, 0.584, 0.8349], ["Ta", 0.6354, 0.204, 0.6542], ["O", 0.7253, 0.4987, 0.5341], ["O", 0.9246, 0.4594, 0.5727], ["O", 0.5372, 0.9543, 0.7846], ["O", 0.1688, 0.6434, 0.789], ["O", 0.6814, 0.8221, 0.7295], ["O", 0.9044, 0.4836, 0.4723], ["O", 0.7947, 0.1054, 0.2251], ["O", 0.4916, 0.2705, 0.7659], ["O", 0.3818, 0.6681, 0.5125], ["Ta", 0.1299, 0.3503, 0.3482], ["O", 0.8595, 0.7639, 0.3704], ["O", 0.1188, 0.9323, 0.6644], ["O", 0.3636, 0.4442, 0.7796], ["O", 0.0258, 0.566, 0.6997], ["O", 0.7306, 0.9873, 0.3283], ["O", 0.7753, 0.2178, 0.454], ["O", 0.9802, 0.2523, 0.3043], ["Ta", 0.5509, 0.3669, 0.5553], ["O", 0.072, 0.1505, 0.4925], ["Ta", 0.9968, 0.2329, 0.4528], ["O", 0.8288, 0.7405, 0.6703], ["Ta", 0.025, 0.3724, 0.571], ["O", 0.4743, 0.1434, 0.4397], ["Ta", 0.995, 0.7481, 0.4098], ["O", 0.8847, 0.1722, 0.5599], ["Ta", 0.2801, 0.9941, 0.4392], ["O", 0.1228, 0.6802, 0.5277], ["O", 0.0495, 0.7945, 0.7604], ["O", 0.1992, 0.3066, 0.5759], ["O", 0.9059, 0.4027, 0.7676], ["Ta", 0.8705, 0.9455, 0.8519], ["O", 0.4179, 0.6777, 0.8325], ["O", 0.663, 0.3917, 0.422], ["O", 0.9131, 0.1353, 0.8406], ["O", 0.7473, 0.2527, 0.3602], ["O", 0.5713, 0.9924, 0.4163], ["O", 0.2975, 0.3031, 0.6726], ["Ta", 0.9969, 0.6058, 0.7665], ["O", 0.6871, 0.8871, 0.8434], ["Ta", 0.6942, 0.6608, 0.7227], ["O", 0.3685, 0.1995, 0.5818], ["O", 0.2149, 0.0251, 0.4947], ["O", 0.3258, 0.0035, 0.757], ["O", 0.9994, 0.3665, 0.3983], ["O", 0.0422, 0.0946, 0.2306], ["O", 0.9662, 0.0122, 0.3313], ["Ta", 0.1533, 0.9738, 0.7832], ["Ta", 0.9217, 0.5962, 0.5296], ["Ta", 0.2767, 0.0323, 0.6215], ["O", 0.643, 0.9928, 0.5215], ["O", 0.6289, 0.4429, 0.8647], ["O", 0.5902, 0.2197, 0.5285], ["Ta", 0.7294, 0.0893, 0.3836], ["O", 0.6131, 0.3374, 0.619], ["O", 0.118, 0.0334, 0.5825], ["O", 0.5987, 0.753, 0.3827], ["O", 0.5587, 0.1709, 0.8433], ["Ta", 0.9762, 0.3741, 0.7081], ["O", 0.7931, 0.8701, 0.2657], ["O", 0.3085, 0.1583, 0.3962], ["O", 0.4089, 0.7842, 0.5932], ["O", 0.1694, 0.2038, 0.8636], ["Ta", 0.8965, 0.0682, 0.271], ["Ta", 0.3851, 0.3335, 0.7375], ["Ta", 0.2863, 0.5707, 0.7855], ["O", 0.4333, 0.098, 0.6603], ["O", 0.2095, 0.2597, 0.3177], ["O", 0.9924, 0.2308, 0.7407], ["O", 0.2109, 0.1746, 0.7651], ["O", 0.8257, 0.7573, 0.8676], ["O", 0.3904, 0.931, 0.4897], ["O", 0.1951, 0.5189, 0.5904], ["O", 0.7979, 0.5916, 0.7572], ["Ta", 0.7581, 0.5972, 0.8313], ["O", 0.9335, 0.5736, 0.378], ["O", 0.0555, 0.3738, 0.5007], ["H", 0.7181, 0.0664, 0.203], ["H", 0.7117, 0.7272, 0.223], ["H", 0.6206, 0.5802, 0.2354], ["H", 0.1081, 0.0684, 0.2399], ["H", 0.2305, 0.1686, 0.8617], ["H", 0.6019, 0.3479, 0.8594], ["H", 0.5884, 0.1253, 0.8659], ["H", 0.059, 0.093, 0.9009]]}, "structure_after_r2scan": {"lattice_angstrom": [[11.424, 0.0, 0.0], [-5.712, 9.894, 0.0], [0.0, 0.0, 26.745]], "sites_fractional": [["W", 0.1299, 0.6805, 0.0543], ["Se", 0.797, 0.3471, 0.9914], ["Se", 0.7963, 0.3471, 0.1168], ["W", 0.2982, 0.0132, 0.0547], ["Se", 0.9634, 0.6809, 0.9917], ["Se", 0.9627, 0.6794, 0.1168], ["W", 0.1303, 0.1805, 0.0545], ["Se", 0.7937, 0.8438, 0.9933], ["Se", 0.7961, 0.8465, 0.1174], ["W", 0.2966, 0.5136, 0.0543], ["Se", 0.9635, 0.1821, 0.9926], ["Se", 0.964, 0.1812, 0.1168], ["W", 0.4621, 0.8455, 0.0542], ["Se", 0.13, 0.5138, 0.9918], ["Se", 0.1301, 0.514, 0.1168], ["W", 0.4632, 0.3462, 0.0539], ["Se", 0.1319, 0.0129, 0.9931], ["Se", 0.1308, 0.0135, 0.1169], ["W", 0.6282, 0.6787, 0.0553], ["Se", 0.2963, 0.3467, 0.9917], ["Se", 0.2974, 0.3472, 0.1168], ["W", 0.7975, 0.0137, 0.0545], ["Se", 0.4632, 0.6795, 0.9919], ["Se", 0.4619, 0.6796, 0.1171], ["W", 0.6303, 0.1811, 0.054], ["Se", 0.2966, 0.8465, 0.9917], ["Se", 0.2965, 0.8459, 0.117], ["W", 0.7966, 0.5132, 0.0539], ["Se", 0.4632, 0.1796, 0.9915], ["Se", 0.4642, 0.1808, 0.1168], ["W", 0.9628, 0.8463, 0.0547], ["Se", 0.6297, 0.5141, 0.9918], ["Se", 0.6297, 0.5112, 0.1164], ["W", 0.9632, 0.3476, 0.0545], ["Se", 0.6302, 0.0131, 0.9919], ["Se", 0.6295, 0.0136, 0.1161], ["O", 0.4223, 0.6835, 0.7375], ["O", 0.2989, 0.9144, 0.5849], ["O", 0.6499, 0.6444, 0.7921], ["O", 0.1039, 0.9507, 0.4055], ["O", 0.9421, 0.7204, 0.4734], ["O", 0.8688, 0.0678, 0.4216], ["O", 0.3101, 0.5159, 0.3471], ["Ta", 0.5167, 0.0941, 0.7774], ["Ta", 0.3219, 0.7847, 0.5378], ["O", 0.1919, 0.9593, 0.8472], ["O", 0.6578, 0.7995, 0.5732], ["O", 0.5122, 0.5011, 0.5625], ["O", 0.2002, 0.4591, 0.7085], ["O", 0.1435, 0.2547, 0.4049], ["Ta", 0.9685, 0.8655, 0.6254], ["O", 0.0454, 0.3157, 0.639], ["Ta", 0.0726, 0.2047, 0.7991], ["Ta", 0.5707, 0.7905, 0.7839], ["O", 0.4098, 0.2965, 0.4958], ["O", 0.1445, 0.3889, 0.8099], ["O", 0.8801, 0.9659, 0.6164], ["Ta", 0.7577, 0.8089, 0.3351], ["O", 0.1961, 0.8047, 0.421], ["O", 0.4845, 0.387, 0.3552], ["O", 0.5571, 0.4853, 0.7028], ["O", 0.9518, 0.7424, 0.5766], ["O", 0.4883, 0.5002, 0.4321], ["O", 0.6336, 0.6272, 0.314], ["O", 0.21, 0.9964, 0.3041], ["Ta", 0.481, 0.6581, 0.5729], ["Ta", 0.7538, 0.0045, 0.5813], ["Ta", 0.599, 0.0967, 0.4827], ["O", 0.9865, 0.9737, 0.7931], ["Ta", 0.2508, 0.4173, 0.6454], ["Ta", 0.4839, 0.3264, 0.4213], ["Ta", 0.8459, 0.4032, 0.4108], ["O", 0.6624, 0.0607, 0.6244], ["O", 0.6105, 0.6411, 0.2089], ["O", 0.4217, 0.5718, 0.638], ["Ta", 0.4921, 0.5616, 0.3656], ["O", 0.6436, 0.1636, 0.7245], ["Ta", 0.2299, 0.1816, 0.5356], ["Ta", 0.1573, 0.0764, 0.3459], ["O", 0.9611, 0.0058, 0.9124], ["O", 0.8307, 0.3153, 0.665], ["O", 0.9222, 0.5726, 0.8343], ["Ta", 0.6453, 0.2017, 0.6559], ["O", 0.7379, 0.5008, 0.5357], ["O", 0.9399, 0.4614, 0.5729], ["O", 0.5456, 0.9433, 0.7824], ["O", 0.1791, 0.6343, 0.7906], ["O", 0.6841, 0.8062, 0.7266], ["O", 0.9128, 0.4804, 0.4737], ["O", 0.7882, 0.0943, 0.2265], ["O", 0.5018, 0.261, 0.7649], ["O", 0.3945, 0.6736, 0.5131], ["Ta", 0.1359, 0.3476, 0.3468], ["O", 0.868, 0.7605, 0.372], ["O", 0.1293, 0.9347, 0.6659], ["O", 0.3773, 0.4354, 0.7776], ["O", 0.0402, 0.5599, 0.7005], ["O", 0.7376, 0.9856, 0.3288], ["O", 0.7829, 0.2166, 0.4541], ["O", 0.9808, 0.2436, 0.3064], ["Ta", 0.5625, 0.3666, 0.5565], ["O", 0.0863, 0.15, 0.491], ["Ta", 0.0065, 0.2305, 0.4527], ["O", 0.8436, 0.738, 0.6706], ["Ta", 0.0384, 0.3723, 0.57], ["O", 0.4834, 0.1431, 0.4387], ["Ta", 0.0059, 0.7494, 0.4099], ["O", 0.8954, 0.1696, 0.5583], ["Ta", 0.2888, 0.9958, 0.4394], ["O", 0.1358, 0.6853, 0.5288], ["O", 0.0596, 0.7858, 0.7608], ["O", 0.2085, 0.3036, 0.5755], ["O", 0.914, 0.3933, 0.7672], ["Ta", 0.8751, 0.9378, 0.8514], ["O", 0.4279, 0.664, 0.8302], ["O", 0.674, 0.3936, 0.4227], ["O", 0.9127, 0.1246, 0.8347], ["O", 0.7553, 0.2536, 0.3611], ["O", 0.5808, 0.9923, 0.4164], ["O", 0.305, 0.2934, 0.6706], ["Ta", 0.0091, 0.5986, 0.7674], ["O", 0.6923, 0.8744, 0.8411], ["Ta", 0.7034, 0.648, 0.7214], ["O", 0.3803, 0.2016, 0.5825], ["O", 0.2272, 0.0222, 0.4968], ["O", 0.3364, 0.9954, 0.7599], ["O", 0.0079, 0.3632, 0.3988], ["O", 0.0399, 0.0948, 0.2301], ["O", 0.9671, 0.0023, 0.3314], ["Ta", 0.161, 0.9656, 0.7843], ["Ta", 0.9326, 0.5963, 0.53], ["Ta", 0.2883, 0.0369, 0.6236], ["O", 0.6497, 0.9923, 0.5227], ["O", 0.6378, 0.4366, 0.864], ["O", 0.5982, 0.2208, 0.5271], ["Ta", 0.7388, 0.0901, 0.3837], ["O", 0.625, 0.3366, 0.6191], ["O", 0.1308, 0.0339, 0.5831], ["O", 0.6062, 0.7521, 0.3817], ["O", 0.5685, 0.1618, 0.8443], ["Ta", 0.9848, 0.3666, 0.7081], ["O", 0.7946, 0.8641, 0.2661], ["O", 0.3139, 0.1584, 0.398], ["O", 0.4172, 0.7808, 0.5953], ["O", 0.1651, 0.1909, 0.8603], ["Ta", 0.8944, 0.0626, 0.2702], ["Ta", 0.3949, 0.3221, 0.7359], ["Ta", 0.294, 0.5583, 0.7837], ["O", 0.4435, 0.1071, 0.6637], ["O", 0.213, 0.2536, 0.3171], ["O", 0.9973, 0.216, 0.7351], ["O", 0.2201, 0.1646, 0.7627], ["O", 0.8395, 0.7531, 0.8649], ["O", 0.4011, 0.9324, 0.4899], ["O", 0.2101, 0.5169, 0.588], ["O", 0.809, 0.5823, 0.7565], ["Ta", 0.7688, 0.5894, 0.8309], ["O", 0.9461, 0.573, 0.3793], ["O", 0.0682, 0.3735, 0.4996], ["H", 0.7199, 0.0746, 0.2013], ["H", 0.6785, 0.7283, 0.2216], ["H", 0.599, 0.5808, 0.236], ["H", 0.1088, 0.0705, 0.2261], ["H", 0.2405, 0.176, 0.8639], ["H", 0.6137, 0.3417, 0.8613], ["H", 0.5961, 0.1206, 0.8698], ["H", 0.0496, 0.0879, 0.9048]]}, "definitions": "The barrier for holes is the channel's valence edge less the insulator's, and that for electrons is the insulator's conduction edge less the channel's. By our own rule, the glass's valence edge passes over one filled level for every 20 anions, which in oxides usually puts it 0.2 to 0.7 eV under the highest, and with nitrogen can put it further. Its conduction edge passes over up to as many empty levels that are spread over fewer than ten atoms.", "run_times": ["r²SCAN and HSE06 on the channel in our DFT code, 2 runs (3 to 12 atoms): 24 to 45 s each on 16 vCPUs (AMD EPYC, Intel Xeon).", "melt, quench and vibrations of the glass with PET-MAD, 6 runs (98 atoms): 900 to 1,981 s each on 4 vCPUs (AMD EPYC, Intel Xeon).", "r²SCAN relaxation of the glass in our DFT code, 6 runs (98 atoms): 135 to 507 s each on 16 vCPUs (AMD EPYC, Intel Xeon).", "levels of the glass in our DFT code, once with HSE06 and twice with dielectric-dependent PBE0, 6 runs (98 atoms): 205 to 414 s each on 16 vCPUs (AMD EPYC).", "melt and quench of the film with PET-MAD, 16 runs (131 atoms): 1,099 to 2,170 s each on 4 vCPUs (AMD EPYC, Intel Xeon).", "relaxation of the sheet on the film with PET-MAD and D3, 16 runs (167 atoms): 365 to 688 s each on 4 vCPUs (AMD EPYC).", "r²SCAN+rVV10 relaxation of the stack in our DFT code, 16 runs (167 atoms): 73 to 326 s each on 16 vCPUs (AMD EPYC, Intel Xeon)."]}